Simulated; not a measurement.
{"series": "Loss of OtBu from Al(OtBu)Z2 as a radical, in the gas", "what_changes": "the ligand Z, which stays", "about": "These values are gathered from the members' own records, and the series may have further members that aren't given here. A pair of members is compared in the methods that have both. The methods disagree on it if two put it in opposite orders, each by more than any stated margin, and it's otherwise too close to tell if one is within that margin. Signs are counted likewise. A percentage is null where the mean size is within the margin. Agreement between methods doesn't show that they're right.", "quantities": [{"quantity": "the reaction's enthalpy at 298 K, in kJ/mol", "methods_and_checks": ["Single points, in Gaussian bases, on PBE0-D3(BJ) structures, with shared vibrational and spin–orbit terms. CCSD(T) is in a triple-zeta basis, with MP2's correction to quadruple zeta. A member may never have been made. The check that follows covers only the members that are marked as within it. On 36 measured main-group bond enthalpies (nearly all to H, halogens or alkyls, and none of them to Ga or In), ωB97M-V is off by a mean of 10 kJ/mol (3.1%), and passes the marks that were set beforehand."], "members": [{"member": "AlH2(OtBu) (Z = H)", "ωB97M-V": 493.2, "PBE0-D3(BJ)": 461.3, "r²SCAN-D4": 461.0, "ωB97M(2)": 492.7, "CCSD(T)": 494.7}, {"member": "AlMe2(OtBu) (Z = Me)", "ωB97M-V": 499.8, "PBE0-D3(BJ)": 466.2, "r²SCAN-D4": 466.0, "ωB97M(2)": 498.2, "CCSD(T)": 501.2}, {"member": "AlCl2(OtBu) (Z = Cl)", "ωB97M-V": 482.9, "PBE0-D3(BJ)": 452.0, "r²SCAN-D4": 451.1, "ωB97M(2)": 481.2, "CCSD(T)": 487.6}, {"member": "Al(OtBu)3 (Z = OtBu, tert-butoxo)", "ωB97M-V": 500.5, "PBE0-D3(BJ)": 463.8, "r²SCAN-D4": 462.5, "ωB97M(2)": 491.7, "CCSD(T)": 498.8}], "agreement": {"margin": 4.0, "all methods": {"on_each_member's_sign": {"agree": 4, "disagree": 0}, "on_each_pair's_order": {"agree": 4, "disagree": 0, "too_close_to_tell": 2}}, "PBE0-D3(BJ) against ωB97M-V": {"on_each_member's_sign": {"agree": 4, "disagree": 0}, "on_each_pair's_order": {"agree": 4, "disagree": 0, "too_close_to_tell": 2}, "mean_difference": -33.3, "mean_absolute_difference_as_percent_of_the_mean_size": 6.7, "mean_absolute_difference_in_changes_between_members_as_percent_of_their_mean_size": 32.2}, "r²SCAN-D4 against ωB97M-V": {"on_each_member's_sign": {"agree": 4, "disagree": 0}, "on_each_pair's_order": {"agree": 4, "disagree": 0, "too_close_to_tell": 2}, "mean_difference": -33.9, "mean_absolute_difference_as_percent_of_the_mean_size": 6.9, "mean_absolute_difference_in_changes_between_members_as_percent_of_their_mean_size": 34.0}, "ωB97M(2) against ωB97M-V": {"on_each_member's_sign": {"agree": 4, "disagree": 0}, "on_each_pair's_order": {"agree": 4, "disagree": 0, "too_close_to_tell": 2}, "mean_difference": -3.15, "mean_absolute_difference_as_percent_of_the_mean_size": 0.6, "mean_absolute_difference_in_changes_between_members_as_percent_of_their_mean_size": 42.1}, "CCSD(T) against ωB97M-V": {"on_each_member's_sign": {"agree": 4, "disagree": 0}, "on_each_pair's_order": {"agree": 5, "disagree": 0, "too_close_to_tell": 1}, "mean_difference": 1.48, "mean_absolute_difference_as_percent_of_the_mean_size": 0.5, "mean_absolute_difference_in_changes_between_members_as_percent_of_their_mean_size": 32.5}}}, {"quantity": "the length of the bond that breaks, in Å", "methods_and_checks": ["Relaxed in PBE0-D3(BJ), in the DFT code. On 33 measured gas-phase bond lengths, PBE0-D3(BJ) is off by a mean of 0.009 Å (0.5%), and passes the marks that were set beforehand."], "members": [{"member": "AlH2(OtBu) (Z = H)", "PBE0-D3(BJ)": 1.685}, {"member": "AlMe2(OtBu) (Z = Me)", "PBE0-D3(BJ)": 1.693}, {"member": "AlCl2(OtBu) (Z = Cl)", "PBE0-D3(BJ)": 1.661}, {"member": "Al(OtBu)3 (Z = OtBu, tert-butoxo)", "PBE0-D3(BJ)": 1.683}]}]}